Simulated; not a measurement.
{"formula": "PbS", "space_group": "Fm-3m", "property": "point defect", "of": {"defect": "La on Pb's site"}, "method": {"name": "HSE06 supercell at one k-point, with the atoms relaxed from where r²SCAN+rVV10 left them after a search in PBEsol, and corrected for its size, with r²SCAN+rVV10's changes of energy in a larger supercell of 128 atoms", "program": "VASP 6.6.1, with our DFT code for the band gap and the permittivities, and pydefect 0.10.1 for the correction", "known_error": "Twenty donors' levels were 0.13 eV from measured ones on average, but the eight deeper than 0.1 eV were 0.3 off and the worst 1.2; those tests had no larger supercell and no relaxation in the hybrid."}, "notes": ["Charges from +1 to −1 were calculated, in a supercell of 54 atoms whose images lie 12.6 Å apart. There, at one mean-value k-point, away from Γ, VASP relaxed seven defect structures with PBEsol, and then, with r²SCAN+rVV10, the best at each charge that the defect held. A relaxation stops, often at its first step in the second functional, once it is predicted to gain under 4 meV more in the first or 8 meV in the second, and that gain is counted. One that runs out of steps may have up to 50 meV left. The size correction (after Kumagai and Oba) uses a static permittivity of over 200.", "Where La has a partly filled d or f shell, its levels are less sure, since its starting structures and spins are r²SCAN's, and a hybrid too can misplace such a shell.", "A DX centre isn't ruled out, since the search has missed that deep state of charge −1 in other such donors. Only the nearest neighbours are listed, so longer bonds may be left out.", "A shallow level's depth isn't the hybrid's own, since the model takes its mass and permittivity from the study in r²SCAN.", "The remaining notes are on the crystal's structure and ground state.", "The ground state's two gaps alone don't show whether spin–orbit coupling has inverted the bands.", "Without spin–orbit coupling, the gap in r²SCAN+rVV10 of a compound of Pb, Bi or Po can be far wider than the real one, as it is in PbTe and Bi₂Te₃.", "With spin–orbit coupling a gap in r²SCAN+rVV10 is usually too narrow, unless the bands are inverted, so it needn't be nearer the real one than the gap without."], "caution": "Some of these results are doubtful; see the notes after them.", "structure": {"cell": {"a": 5.941}, "sites": [["Pb", "4a", 0, 0, 0], ["S", "4b", 0.5, 0.5, 0.5]], "relaxed_in": "r²SCAN+rVV10", "starting_structure": "a measured one from the Crystallography Open Database"}, "values": {"host_band_gap_eV": 0.81, "stable_charges": [1, 0], "further_charges_may_be_stable": true, "transition_levels": [{"charges": "+1/0", "above_valence_band_eV": 0.81, "below_conduction_band_eV": 0.0, "kind": "shallow donor"}]}, "ground_state": {"method": "r²SCAN+rVV10", "program": "our DFT code", "energy_above_hull_meV_per_atom": 0, "magnetic_order": "none"}, "notes_on_the_results": {"notes": ["VASP then relaxed the perfect cell and two of the defect's structures in HSE06, on the same lattice but without dispersion forces. The perfect cell's atoms hardly moved. The valence-band top is the perfect cell's highest level, moved by r²SCAN's step from its k-point to the true top, and the gap of 0.8 eV is HSE06's by our DFT code. These values leave out spin–orbit coupling, which narrows the ground state's gap by 0.48 eV.", "With r²SCAN+rVV10, VASP also relaxed the states that are stable or nearly so in a larger supercell, of 128 atoms whose images lie 16.8 Å apart, and corrected them likewise. That changed their energies by +0.16 eV at +1. HSE06 wasn't run in that cell, and its energies at those charges are given the same changes.", "As the Fermi level rises through the gap, the defect's charge goes from +1 to 0. (+1/0) is shallow: no deeper state of its electron was found, and a hydrogen-like model with a calculated band mass of 0.19 free-electron masses binds it by under 0.01 eV. No negative state was found to be stable in the gap.", "Counting from the valence-band top, the study from r²SCAN+rVV10's energies, in the same gap, has (+1/0) shallow, under 0.01 eV from the conduction-band bottom by a hydrogen-like model.", "At a charge of +1, it has 6 S at 2.89 Å, where Pb had 6 S at 2.97 Å.", "In HSE06 some of the charge is in a band at a charge of 0, so that state is left out.", "The defect's own relaxation in HSE06 gained 0.00 eV at +1.", "These further numbers aren't settled. A state at a charge of 0 isn't counted, since some of the charge is in a band. If it is counted, then by HSE06's own states, at +1 and 0, (+1/0) lies 0.17 eV inside the conduction band. The energy of so spread an electron depends on the cell. At its one k-point, the perfect crystal's lowest empty level lies 0.42 eV above the conduction-band bottom, and the electron gains up to 0.09 eV by exchange with itself."]}, "run_times": {"this_property": ["Our DFT code, r²SCAN single point, 2 runs (2 atoms): 3 s (6×6×6 k-mesh) and 3 s (9×9×9 k-mesh) on 4 vCPUs.", "Our DFT code, r²SCAN single point with band energies, 3 runs (2 atoms): from 2 s (432 k-points, bands at 12 k-points) to 4 s (7×7×7 k-mesh, bands at 4 k-points) on 4 vCPUs (AMD EPYC), summing to 10 s.", "Our DFT code, HSE06 single point with band energies (2 atoms, 7×7×7 k-mesh, bands at 1 k-point): 10 s on 16 vCPUs (AMD EPYC).", "Our DFT code, r²SCAN DFPT Γ-point phonons, permittivity and Born charges with their ground state (2 atoms, 9×9×9 k-mesh, 9×9×9 k-mesh for the density and further k-points of its own for the field's response): 24 s on 4 vCPUs (AMD EPYC).", "Our DFT code, r²SCAN DFPT Γ-point phonons with their ground state (2 atoms, 14×14×14 k-mesh): 8 s on 16 vCPUs (AMD EPYC).", "pydefect, finite-size charge corrections, 8 runs: 1 to 3 s each on 4 vCPUs, summing to 12 s.", "Its runs, timed or not, include those on the perfect crystal, and the semilocal search for the defect's structures."]}}